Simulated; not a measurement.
{"series": "Reduction of V(V) with n × fluoride, at a net charge of −1, to V(IV), with a proton for each electron", "what_changes": "the number of ligands, n", "about": "These values are gathered from the members' own records, and the series may have further members that aren't given here. A pair of members is compared in the methods that have both. The methods disagree on it if two put it in opposite orders, each by more than any stated margin, and it's otherwise too close to tell if one is within that margin. Signs are counted likewise. A percentage is null where the mean size is within the margin. Agreement between methods doesn't show that they're right.", "quantities": [{"quantity": "standard potential against the hydrogen electrode, in V, with 12 outer waters", "methods_and_checks": ["Single points in def2-TZVPD and SMD water, with any CCSD(T) in a local approximation (DLPNO) and near its basis limit, on B3LYP-D4's structures and vibrations of the lowest forms that a learned potential proposed, at 25 °C. Any CCSD(T) has ωB97M-V's outer waters. All methods share their arrangements, which scatter by about 6 kJ/mol a solute, so small differences between members may be chance. Against 76 potentials that were measured, or follow from measured constants, ωB97M-V's values with 12 outer waters were 0.20 V off on average (34% of their mean size), with a mean error of +0.12. The other methods' average misses were: PBE0-D3(BJ) 0.19, r²SCAN-D4 0.31, CCSD(T) 0.08 (on 12). Between like-charged cases that differ only in the ion or the ligand, the 104 changes were off by 35% of their measured mean size, and 96% of the 83 of 0.2 V or more had the right sign. Within one oxidation state, the 46 changes were off by 14% of their measured mean size, and 100% of the 35 of 0.2 V or more had the right sign. The check of ωB97M-V, whose marks were 0.3 V, 50% and 85%, was passed."], "members": [{"member": "n = 1", "note": "[VO₂F(OH)]⁻ + H₂O + H⁺ + e⁻ ⇌ [VOF(OH)₂(H₂O)]⁻.", "ωB97M-V": 0.81, "PBE0-D3(BJ)": 0.57, "r²SCAN-D4": 0.12}, {"member": "n = 2", "note": "[VO₂F₂]⁻ + H₂O + H⁺ + e⁻ ⇌ [VOF₂(OH)(H₂O)]⁻.", "ωB97M-V": 1.15, "PBE0-D3(BJ)": 0.94, "r²SCAN-D4": 0.51}, {"member": "n = 3", "note": "[VOF₃(OH)(H₂O)]⁻ + H⁺ + e⁻ ⇌ [VOF₃(H₂O)]⁻ + H₂O.", "ωB97M-V": 1.36, "PBE0-D3(BJ)": 1.3, "r²SCAN-D4": 0.63}, {"member": "n = 4", "note": "[VOF₄(H₂O)]⁻ + H⁺ + e⁻ ⇌ [VF₄(OH)(H₂O)]⁻.", "ωB97M-V": 0.9, "PBE0-D3(BJ)": 0.8, "r²SCAN-D4": 0.26}], "agreement": {"margin": 0.05, "all methods": {"on_each_member's_sign": {"agree": 4, "disagree": 0}, "on_each_pair's_order": {"agree": 6, "disagree": 0}}, "PBE0-D3(BJ) against ωB97M-V": {"on_each_member's_sign": {"agree": 4, "disagree": 0}, "on_each_pair's_order": {"agree": 6, "disagree": 0}, "mean_difference": -0.153, "mean_absolute_difference_as_percent_of_the_mean_size": 14.5, "mean_absolute_difference_in_changes_between_members_as_percent_of_their_mean_size": 34.2}, "r²SCAN-D4 against ωB97M-V": {"on_each_member's_sign": {"agree": 4, "disagree": 0}, "on_each_pair's_order": {"agree": 6, "disagree": 0}, "mean_difference": -0.675, "mean_absolute_difference_as_percent_of_the_mean_size": 64.0, "mean_absolute_difference_in_changes_between_members_as_percent_of_their_mean_size": 16.8}}}, {"quantity": "standard potential against the hydrogen electrode, in V, with no outer waters", "methods_and_checks": ["Single points in def2-TZVPD and SMD water, with any CCSD(T) in a local approximation (DLPNO) and near its basis limit, on B3LYP-D4's structures and vibrations of the lowest forms that a learned potential proposed, at 25 °C. Each species' form was chosen by ωB97M-V, allowing for outer waters, and so needn't be its lowest without them, or in another method. Against 76 potentials that were measured, or follow from measured constants, ωB97M-V's values with no outer waters were 0.47 V off on average (83% of their mean size), with a mean error of +0.43. The other methods' average misses were: PBE0-D3(BJ) 0.36, r²SCAN-D4 0.27, LC-ωPBE-D3(BJ) 0.44, CCSD(T) 0.29 (on 12). Between like-charged cases that differ only in the ion or the ligand, the 104 changes were off by 29% of their measured mean size, and 99% of the 83 of 0.2 V or more had the right sign. Within one oxidation state, the 46 changes were off by 18% of their measured mean size, and 100% of the 35 of 0.2 V or more had the right sign. The check of ωB97M-V, whose marks were 0.3 V, 50% and 85%, was missed."], "members": [{"member": "n = 1", "note": "[VO₂F(OH)]⁻ + H₂O + H⁺ + e⁻ ⇌ [VOF(OH)₂(H₂O)]⁻.", "ωB97M-V": 0.45, "PBE0-D3(BJ)": 0.24, "r²SCAN-D4": -0.22, "LC-ωPBE-D3(BJ)": 0.38}, {"member": "n = 2", "note": "[VO₂F₂]⁻ + H₂O + H⁺ + e⁻ ⇌ [VOF₂(OH)(H₂O)]⁻.", "ωB97M-V": 0.64, "PBE0-D3(BJ)": 0.43, "r²SCAN-D4": -0.04, "LC-ωPBE-D3(BJ)": 0.56}, {"member": "n = 3", "note": "[VOF₃(OH)(H₂O)]⁻ + H⁺ + e⁻ ⇌ [VOF₃(H₂O)]⁻ + H₂O.", "ωB97M-V": 1.23, "PBE0-D3(BJ)": 1.08, "r²SCAN-D4": 0.39, "LC-ωPBE-D3(BJ)": 1.27}, {"member": "n = 4", "note": "[VOF₄(H₂O)]⁻ + H⁺ + e⁻ ⇌ [VF₄(OH)(H₂O)]⁻.", "ωB97M-V": 0.77, "PBE0-D3(BJ)": 0.65, "r²SCAN-D4": 0.08, "LC-ωPBE-D3(BJ)": 0.72}, {"member": "n = 5", "note": "[VF₅(OH)]⁻ + H⁺ + e⁻ ⇌ [VF₅(H₂O)]⁻.", "ωB97M-V": 2.12, "PBE0-D3(BJ)": 1.84, "r²SCAN-D4": 1.04, "LC-ωPBE-D3(BJ)": 2.12}], "agreement": {"margin": 0.05, "all methods": {"on_each_member's_sign": {"agree": 3, "disagree": 1, "too_close_to_tell": 1}, "on_each_pair's_order": {"agree": 10, "disagree": 0}}, "PBE0-D3(BJ) against ωB97M-V": {"on_each_member's_sign": {"agree": 5, "disagree": 0}, "on_each_pair's_order": {"agree": 10, "disagree": 0}, "mean_difference": -0.194, "mean_absolute_difference_as_percent_of_the_mean_size": 18.6, "mean_absolute_difference_in_changes_between_members_as_percent_of_their_mean_size": 9.7}, "r²SCAN-D4 against ωB97M-V": {"on_each_member's_sign": {"agree": 3, "disagree": 1, "too_close_to_tell": 1}, "on_each_pair's_order": {"agree": 10, "disagree": 0}, "mean_difference": -0.792, "mean_absolute_difference_as_percent_of_the_mean_size": 76.0, "mean_absolute_difference_in_changes_between_members_as_percent_of_their_mean_size": 24.9}, "LC-ωPBE-D3(BJ) against ωB97M-V": {"on_each_member's_sign": {"agree": 5, "disagree": 0}, "on_each_pair's_order": {"agree": 10, "disagree": 0}, "mean_difference": -0.032, "mean_absolute_difference_as_percent_of_the_mean_size": 4.6, "mean_absolute_difference_in_changes_between_members_as_percent_of_their_mean_size": 7.9}}}]}